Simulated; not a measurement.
{"step": "CH3CH2CH2CH* → CH3CH2CH2C* + H*", "face": "Rh(211)", "about": "Part of a network of reactions for the thermal atomic layer deposition of Rh on itself. The slab was cut from the crystal at rev-vdW-DF2's lattice (a = 3.811 Å), and is 8.4 Å thick, with its lowest 50% of atoms held. It has (111) terraces three atoms wide, between (100) steps. In rev-vdW-DF2's tests of this slab with Cl, CO and an adatom, a finer k-mesh than the energies' moved an energy of adsorption by up to 0.02 eV (1.3%), a wider cell (where the site was the same) by 0.006 eV (0.4%), and more held layers by 0.03 eV (1.7%), where the percentages are of those energies' mean size. The clean slab has no moment in rev-vdW-DF2, but r²SCAN+rVV10 has a magnetic state that is 2 meV an atom lower, which isn't used.", "method": "Plane-wave PAW DFT in our DFT code. rev-vdW-DF2 made the structures and vibrations, from starts that learned potentials proposed, and r²SCAN+rVV10, optB88-vdW and RPBE are single points on those structures. optB88-vdW is close kin to rev-vdW-DF2, so their agreement shows little, and RPBE has no dispersion, so it binds large fragments too weakly. A star marks what is adsorbed. Each fragment is alone in its cell on a clean face, where a film that grows is crowded and rough. Energies are electronic, with no zero-point energy unless they say so. The slab is Rh72, with its lowest 36 atoms held, in a cell of 1.07 nm² by 25 Å, with a dipole correction. Its k-mesh is 2×2 shifted for structures and 3×3 for energies, which are extrapolated from a Gaussian smearing of 0.2 eV. Each energy had a search for lower electronic states. rev-vdW-DF2's also tested for a magnet, and the other methods have spin only where it found one. Wavenumbers are with the slab held still, so by the reduced mass the stretch of a bond to one of its atoms is too low, by up to about half where that atom is much the lighter. Reactants and products are each at their lowest found, and apart, from runs that aren't among those timed here. Atoms count as bonded within 1.22 times the sum of their covalent radii plus 0.1 Å, and hollows of different stacking aren't told apart.", "search": "The learned potential PET-MAD began 18 scans and 40 guesses with the bonds half made, and refined the lowest, which it also tried at 24 other places. Another learned potential climbed from 32 copies of the lowest tops. DFT tried 3 of the lowest paths, and a lower one may exist. Moves between sites and conformers are taken to be faster than the step. One calculator jumped between all these structures, which is the likely cause of any warning on its trajectory's energy.", "known_errors": ["Against 15 barriers of small molecules on Ru, Rh, Ir and NiAl, derived from measurements (three are those of functionals that match molecular beams, one of them RPBE), the mean absolute error was 0.41 eV (46% of the mean size) in rev-vdW-DF2, 0.50 (55%) in r²SCAN+rVV10, 0.35 (39%) in optB88-vdW and 0.16 (18%) in RPBE. On average rev-vdW-DF2 put the 7 from the gas 0.56 eV (77%) too low, the 5 splittings on the surface 0.29 eV (31%) too low and the 3 recombinations 0.28 eV (22%) too high. In rev-vdW-DF2, 29 differences between them of over 0.2 eV (0.87 on average) were 58% off, and 86% had the right sign. So rev-vdW-DF2 missed our pass mark (0.2 eV and 25%, with differences under 50% off and 85% right in sign). RPBE met it. Trends between faces are barely tested. No measured case had a halogen, a precursor or a large ligand, or was on Mo or a silicide.", "A random 162 steps were searched again on PET-MAD alone, about three times as hard and from another seed. In rev-vdW-DF2 its top was over 0.1 eV lower (about 14% of a typical barrier) in 24, and that much higher in 11. Only 10 of the lower ones were converged saddles that lead to the products, and those were at most 0.5 eV lower.", "As a test of the program alone, VASP made r²SCAN+rVV10 single points on the same structures for 1099 steps of smaller fragments without spin. Its barriers differed from our DFT code's by a mean 0.004 eV (0.6% of their mean size), and by at most 0.03."], "outcome": "The top is a saddle that was converged on DFT's forces, with a negative curvature along its mode. DFT relaxations from its two sides gave the structures before and after it. Those could stop at 0.05 eV/Å, so either may be a shelf and no true minimum.", "top_above_the_reactants_eV": {"rev-vdW-DF2": 0.2, "r²SCAN+rVV10": 0.15, "optB88-vdW": 0.32, "RPBE": 0.28, "range": "0.17 eV, 72% of their mean size (0.17 eV without RPBE)"}, "reaction_energy_eV": {"rev-vdW-DF2": -0.56, "r²SCAN+rVV10": -0.75, "optB88-vdW": -0.39, "RPBE": -0.15, "range": "0.60 eV, 130% of their mean size (0.36 eV without RPBE)", "signs": "agree"}, "rates": {"about": "By transition-state theory, at kT/h over the highest in free energy of the top and the two sides, with no tunnelling, diffusion or count of equivalent paths. Where two fragments meet, a constant is per site, and is to be multiplied by both coverages. The adsorbate's atoms vibrate harmonically on a rigid slab, with imaginary modes and those under 50 cm⁻¹ raised to that, which understates the entropy of what is loosely bound.", "°C": [200, 300, 400], "forward": {"rev-vdW-DF2_zero_point_change_to_the_top_eV": -0.11, "rev-vdW-DF2_prefactor_over_the_top_at_300_°C_per_s": "2.1e+12", "log10_rate_constant_per_s": {"rev-vdW-DF2": [11.3, 11.5, 11.6], "r²SCAN+rVV10": [11.8, 11.9, 12.0], "optB88-vdW": [10.0, 10.4, 10.7], "RPBE": [10.5, 10.8, 11.1], "range": [1.8, 1.5, 1.3], "range_without_RPBE": [1.8, 1.5, 1.3]}}, "backward": {"rev-vdW-DF2_zero_point_change_to_the_top_eV": 0.04, "rev-vdW-DF2_prefactor_over_the_top_at_300_°C_per_s": "5.1e+12", "log10_rate_constant_per_s": {"rev-vdW-DF2": [4.1, 5.6, 6.7], "r²SCAN+rVV10": [2.7, 4.4, 5.7], "optB88-vdW": [4.6, 6.1, 7.1], "RPBE": [7.7, 8.6, 9.2], "range": [5.0, 4.2, 3.5], "range_without_RPBE": [1.9, 1.7, 1.4]}}}, "in_rev-vdW-DF2": {"apart": {"CH3CH2CH2CH*": "C to 2 Rh", "CH3CH2CH2C*": "C to 4 Rh", "H*": "H to 2 Rh"}, "along_the_path": {"before": {"eV_against_the_top_on_the_structures_mesh": -0.01, "parting_C1–H2_Å": 1.26, "bonded": "C to 3 Rh; H to 1 Rh"}, "top": {"eV_against_the_top_on_the_structures_mesh": 0.0, "parting_C1–H2_Å": 1.38, "bonded": "C to 3 Rh; H to 1 Rh"}, "after": {"eV_against_the_top_on_the_structures_mesh": -0.8, "parting_C1–H2_Å": 3.08, "bonded": "C to 3 Rh; H to 2 Rh"}}, "at_the_top": {"bonds_to_the_slab_Å": {"C1–Rh(s)": [2.01, 2.03, 2.06], "H2–Rh(s)": [1.66]}, "own_bonds_Å": {"C1–H2": 1.38, "C1–C3": 1.52, "C3–C6": 1.54, "C6–C9": 1.52}, "bader_charge_e": -0.19, "bader_charges_e": {"C1": -0.33, "C3": 0.05, "C6": 0.06, "C9": 0.01}, "work_function_eV": {"clean": 5.15, "with_it": 4.52}, "d_band_centre_of_the_bonded_atoms_when_clean_eV": -1.69, "largest_move_of_a_slab_atom_Å": 0.1, "wavenumbers_cm-1": "230i 53 63 118 196 212 276 335 384 428 526 673 754 842 863 971 1030 1044 1065 1182 1216 1281 1311 1342 1398 1400 1431 1434 1873 2735 2909 2925 2949 2954 2973 3008", "structure_Å": "C1 0.00 0.00 1.07; H2 1.26 -0.15 1.61; C3 -0.74 -0.26 2.37; H4 -0.54 -1.30 2.68; H5 -1.83 -0.19 2.17; C6 -0.34 0.72 3.48; H7 -0.85 0.40 4.41; H8 0.74 0.63 3.66; C9 -0.71 2.16 3.16; H10 -1.79 2.28 3.02; H11 -0.21 2.50 2.22; H12 -0.38 2.86 3.95; Rh(s) -0.68 -0.88 -0.64; Rh(s) -0.34 1.72 0.09; Rh(s) 1.79 -0.05 0.05"}}, "run_times": ["a search for a fragment's poses with the learned potential PET-MAD (84 atoms): 607 s on 16 vCPUs (Intel Xeon).", "a search for a step's saddles with the learned potential PET-MAD (84 atoms): 1,196 s on 16 vCPUs (AMD EPYC).", "rev-vdW-DF2 search for a saddle and its ends in our DFT code, with the learned potential PET-MAD choosing the steps (84 atoms): 3,992 s on 16 vCPUs (Intel Xeon).", "rev-vdW-DF2 relaxation of a slab in our DFT code (72 atoms): 34 s on 16 vCPUs (AMD EPYC).", "rev-vdW-DF2 single point on a slab in our DFT code, with a search for lower electronic states, 3 runs (72 to 84 atoms): 25 to 625 s each on 16 vCPUs (AMD EPYC).", "r²SCAN+rVV10 single point on a slab in our DFT code, with a search for lower electronic states, 2 runs (72 to 84 atoms): 122 to 257 s each on 16 vCPUs (AMD EPYC, Intel Xeon).", "optB88-vdW single point on a slab in our DFT code, with a search for lower electronic states, 2 runs (72 to 84 atoms): 38 to 152 s each on 16 vCPUs (AMD EPYC, Intel Xeon).", "RPBE single point on a slab in our DFT code, with a search for lower electronic states, 2 runs (72 to 84 atoms): 29 to 160 s each on 16 vCPUs (AMD EPYC, Intel Xeon).", "searches for saddles and their ends with a learned potential, and not DFT (84 atoms): 33 s on one shared H100.", "rev-vdW-DF2 force constants of an adsorbate by finite differences in our DFT code, 2 runs (84 atoms): 595 to 1,938 s each on 16 vCPUs (AMD EPYC, Intel Xeon)."]}